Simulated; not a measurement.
{"formula": "CmPoBr", "space_group": "P4/nmm", "property": "effective masses", "method": {"name": "r²SCAN+rVV10 without spin–orbit coupling or phonons, as the bare bands' conductivity masses, averaged over each edge's carriers at 300 K", "program": "The DFT code and BoltzTraP2 26.3.1", "known_error": "We have no test on magnets or on f bands, whose masses depend strongly on the functional."}, "notes": ["A carrier's mass is the harmonic mean over directions.", "The distance to the next band is the least at one k-point, among the states within 0.1 eV of the edge.", "A density-of-states mass is that of one band with both spins which would hold as many carriers.", "Spin–orbit coupling splits a degenerate valence top, and can make the holes' density-of-states mass lighter.", "The moments are held in their order, which a real crystal may have lost at 300 K. Another order, even of nearly the same energy, can halve or double a heavy mass.", "In reality an actinide's 5f bands are much changed by spin–orbit coupling and by correlation, which are left out, so the figures for any edge that is made of them are only a rough guide.", "The remaining notes are on the crystal's structure and ground state.", "Nearly all the compounds of Cm and Po from which the hull is built are copies of like elements' compounds, so a missing competing phase is likelier than usual.", "Without spin–orbit coupling, the gap in r²SCAN+rVV10 of a compound of Pb, Bi or Po can be far wider than the real one, as it is in PbTe and Bi₂Te₃.", "With spin–orbit coupling a gap in r²SCAN+rVV10 is usually too narrow, so it needn't be nearer the real one than the gap without.", "r²SCAN+rVV10 can choose the wrong magnetic order, or give one to a crystal that really has none."], "caution": "Some of these results are doubtful; see the notes after them.", "values": {"electron_mass_mₑ": 0.37, "electron_masses_by_direction_mₑ": {"in the ab plane": 0.29, "along c": 0.77}, "electron_density_of_states_mass_mₑ": 0.25, "effective_density_of_conduction_states_at_300_K_per_cm3": 3.2e+18, "conduction_bottom_at": "Γ", "distance_to_the_next_conduction_band_of_its_spin_eV": 0.85, "distance_to_the_conduction_bottom_of_the_other_spin_eV": 0.42, "hole_mass_mₑ": 0.32, "hole_masses_by_direction_mₑ": {"in the ab plane": 0.22, "along c": 3.2}, "hole_density_of_states_mass_mₑ": 0.75, "effective_density_of_valence_states_at_300_K_per_cm3": 1.6e+19, "valence_top_at": "Γ", "distance_to_the_next_valence_band_of_its_spin_eV": 0.0, "distance_to_the_valence_top_of_the_other_spin_eV": 0.34}, "structure": {"origin_choice": 2, "cell": {"a": 4.609, "c": 8.392}, "sites": [["Cm", "2c", 0.25, 0.25, 0.2449], ["Po", "2c", 0.25, 0.25, 0.6345], ["Br", "2a", 0.75, 0.25, 0]], "relaxed_in": "r²SCAN+rVV10", "starting_structure": "a guess, made by putting other elements into another crystal's structure, with its cell estimated from like compounds, by learned potentials and a fit to DFT's volumes"}, "ground_state": {"method": "r²SCAN+rVV10", "program": "dft", "energy_above_hull_meV_per_atom": 45, "magnetic_order": "ferromagnetic", "kind_of_order_is_decided_in_this_method": false}, "notes_on_the_results": {"notes": ["Spin–orbit coupling, which is left out, takes much of r²SCAN+rVV10's gap, so the real masses may be far from these, and even several times lighter.", "Two bands of one spin meet at the valence top, to within 5 meV.", "The remaining notes are on the crystal's structure and ground state.", "The magnetic order is undecided, since the lowest states are too close to rank with confidence.", "The gap depends on the order: in r²SCAN+rVV10 and on the same k-points, another state, with opposed spins and no net moment, has a gap that is 0.43 eV wider."]}, "run_times": {"this_property": ["r²SCAN+rVV10 single point with band energies, 2 runs (6 atoms, 192 k-points, spin-polarised): 40 s (bands at 40 k-points) and 68 s (bands at 1 k-point) on 4 vCPUs.", "r²SCAN+rVV10 single point with band energies, 5 runs (6 atoms, 192 k-points, spin-polarised): from 12 s (bands at 151 k-points) to 34 s (bands at 251 k-points) on 16 vCPUs, summing to 1.7 min.", "BoltzTraP2, band interpolation and Boltzmann transport (6 atoms, 7 bands, 510 irreducible k-points): 15 s on 4 vCPUs (AMD EPYC).", "Together these used 35 vCPU-minutes."]}}